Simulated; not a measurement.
{"formula": "TlCuHfSe3", "space_group": "Cmcm", "property": "phonon spectrum", "method": {"name": "harmonic phonons by finite displacements in r²SCAN", "program": "The DFT code for the forces and phonopy 4.13 for the interpolation, with our own scripts for the force constants and sums", "known_error": "In our tests of r²SCAN on insulators without moments, the highest optical frequency at Γ, without any longitudinal shift, was typically 1.3% from the measured one (91 crystals) and the entropy at 298 K 1.2% (62), with nine in ten within about 6 and 4%, but one soft polar mode was 30% too low."}, "notes": ["The force constants are from frozen waves at 6 distinct wavevectors, on a superlattice that is at least 7 Å across.", "The LO–TO splitting is from Born charges and ε∞ found by perturbation theory with r²SCAN.", "The optical frequencies at Γ are without the shift of the longitudinal modes.", "On a superlattice under 10 Å across the displacements may be off by 5% or more, since it has few of the long waves on which they rest.", "The sums over the modes are given whether or not the crystal survives to each temperature, and leave out anharmonicity and thermal expansion.", "An instability between the calculated wavevectors could be missed, as could a weak one to a uniform strain.", "The Debye temperature is that of a Debye spectrum with the same mean frequency, and can lie far from the usual one, which rests on the sound waves.", "The dispersion's lines are in the reciprocal axes of the conventional cell, and run from Γ up to the wave that doubles the primitive cell. A point with * is interpolated, which is least sure for the lowest branches, and can make a real mode imaginary. At ζ = 0 the longitudinal modes have their shift for that direction. On a superlattice under 10 Å across, a low mode with * can be off by half or more, as one was in our test of HfVGe.", "Wavevectors q are in the reciprocal axes of the conventional cell. After ≡ comes the shortest equivalent one.", "The vibrations are calculated without spin–orbit coupling, which can shift them with such heavy atoms.", "The remaining notes are on the crystal's structure and ground state.", "r²SCAN puts Cu's and Ag's filled d levels too high, so such a compound's gap is typically 0.6 to 1.1 eV too narrow, and can close."], "values": {"has_imaginary_modes": false, "highest_frequency_cm-1": 221, "optical_frequencies_at_gamma_cm-1": [27, 30, 35, 40, 42, 43, 51, 53, 53, 60, 62, 67, 86, 87, 94, 94, 120, 137, 138, 143, 156, 168, 170, 172, 173, 174, 181, 184, 197, 197, 205, 212, 213], "highest_longitudinal_frequency_at_gamma_cm-1": 220, "frequencies_at_zone_boundary_cm-1": {"q = (1, 0, 0) ≡ (0, 1, 0)": [13, 25, 30, 30, 31, 31, 34, 44, 45, 53, 54, 54, 61, 67, 71, 85, 89, 94, 96, 122, 136, 137, 144, 156, 171, 172, 173, 173, 174, 177, 181, 196, 196, 212, 212, 221], "q = (0, 0, 1/2)": [20, 20, 25, 25, 37, 37, 38, 38, 51, 51, 57, 57, 71, 71, 79, 79, 94, 94, 100, 100, 137, 137, 161, 161, 174, 174, 174, 174, 181, 181, 197, 197, 201, 201, 214, 214], "q = (1/2, 1/2, 0)": [25, 26, 34, 35, 40, 45, 53, 56, 61, 69, 70, 73, 77, 79, 90, 110, 113, 116, 139, 146, 147, 149, 155, 158, 161, 164, 167, 179, 184, 186, 186, 191, 199, 203, 204, 207], "q = (1/2, 1/2, 1/2)": [26, 26, 34, 34, 49, 49, 58, 58, 71, 71, 75, 75, 80, 80, 92, 92, 112, 112, 146, 146, 147, 147, 157, 157, 162, 162, 175, 175, 185, 185, 194, 194, 195, 195, 207, 207], "q = (1, 0, 1/2) ≡ (0, 1, 1/2)": [28, 28, 28, 28, 35, 35, 39, 39, 49, 49, 57, 57, 73, 73, 81, 81, 95, 95, 97, 97, 137, 137, 160, 160, 171, 171, 173, 173, 179, 179, 190, 190, 206, 206, 216, 216]}, "dispersion_cm-1": {"(ζ, 0, 0)": {"ζ = 0": [0, 0, 0, 27, 30, 35, 40, 42, 43, 51, 53, 56, 60, 62, 67, 86, 87, 94, 120, 137, 138, 143, 156, 168, 168, 170, 172, 173, 181, 184, 185, 197, 197, 205, 212, 213], "ζ = 1/2*": [25, 26, 34, 35, 40, 47, 51, 56, 61, 69, 69, 74, 78, 79, 90, 110, 114, 116, 139, 145, 147, 150, 155, 158, 160, 163, 167, 179, 184, 185, 187, 191, 199, 203, 204, 207], "ζ = 1": [13, 25, 30, 30, 31, 31, 34, 44, 45, 53, 54, 54, 61, 67, 71, 85, 89, 94, 96, 122, 136, 137, 144, 156, 171, 172, 173, 173, 174, 177, 181, 196, 196, 212, 212, 221]}, "(0, ζ, 0)": {"ζ = 0": [0, 0, 0, 27, 30, 35, 40, 42, 43, 53, 53, 60, 62, 67, 76, 86, 87, 94, 94, 121, 137, 138, 143, 156, 168, 172, 173, 173, 174, 181, 186, 197, 197, 212, 213, 220], "ζ = 1/2*": [12, 18, 27, 28, 28, 35, 36, 37, 44, 53, 53, 62, 62, 64, 74, 85, 88, 94, 95, 122, 137, 137, 143, 156, 169, 173, 173, 173, 174, 181, 183, 196, 197, 212, 213, 221], "ζ = 1": [13, 25, 30, 30, 31, 31, 34, 44, 45, 53, 54, 54, 61, 67, 71, 85, 89, 94, 96, 122, 136, 137, 144, 156, 171, 172, 173, 173, 174, 177, 181, 196, 196, 212, 212, 221]}, "(0, 0, ζ)": {"ζ = 0": [0, 0, 0, 28, 30, 35, 40, 42, 43, 51, 53, 60, 62, 67, 86, 87, 91, 94, 94, 120, 137, 138, 156, 168, 170, 172, 173, 174, 181, 184, 195, 197, 197, 205, 212, 215], "ζ = 1/4*": [10, 15, 23, 29, 33, 36, 41, 42, 45, 50, 54, 56, 60, 72, 84, 84, 93, 94, 94, 113, 137, 137, 158, 165, 172, 173, 174, 174, 181, 183, 197, 197, 197, 204, 213, 215], "ζ = 1/2": [20, 20, 25, 25, 37, 37, 38, 38, 51, 51, 57, 57, 71, 71, 79, 79, 94, 94, 100, 100, 137, 137, 161, 161, 174, 174, 174, 174, 181, 181, 197, 197, 201, 201, 214, 214]}}, "density_of_states": {"bin_width_cm-1": 20, "percent_of_modes": [0, 14, 11, 15, 6, 6, 4, 11, 13, 13, 8, 0]}, "mean_frequency_cm-1": 116, "mean_frequency_by_element_cm-1": {"Tl": 38, "Cu": 123, "Hf": 96, "Se": 147}, "debye_temperature_of_the_mean_frequency_K": 223, "widest_gap_cm-1": 0, "zero_point_energy_meV_per_atom": 21.7, "vibrational_free_energy_meV_per_atom": {"50 K": 20, "100 K": 12, "200 K": -17, "298 K": -57, "600 K": -226, "1000 K": -509}, "vibrational_entropy_J_per_K_mol_atoms": {"50 K": 9.0, "100 K": 19.9, "200 K": 34.9, "298 K": 44.3, "600 K": 61.5, "1000 K": 74.1}, "isochoric_heat_capacity_J_per_K_mol_atoms": {"50 K": 12.0, "100 K": 19.3, "200 K": 23.2, "298 K": 24.1, "600 K": 24.7, "1000 K": 24.9}, "isochoric_specific_heat_at_298_K_J_per_g_K": 0.212, "mean_on_site_force_constant_N_per_m": {"Tl": 20, "Cu": 70, "Hf": 121, "Se": 112}, "rms_displacement_along_one_axis_at_298_K_Å": {"Tl": 0.177, "Cu": 0.129, "Hf": 0.102, "Se": 0.098}, "rms_displacement_along_one_axis_at_0_K_Å": {"Tl": 0.049, "Cu": 0.053, "Hf": 0.036, "Se": 0.042}, "rms_displacement_by_axis_at_298_K_Å": {"Tl": {"a": 0.152, "b": 0.167, "c": 0.209}, "Cu": {"a": 0.137, "b": 0.135, "c": 0.116}, "Hf": {"a": 0.088, "b": 0.107, "c": 0.11}, "Se": {"a": 0.094, "b": 0.103, "c": 0.097}}}, "structure": {"cell": {"a": 3.848, "b": 14.698, "c": 10.142}, "sites": [["Tl", "4c", 0, 0.2516, 0.25], ["Cu", "4c", 0, 0.5375, 0.25], ["Hf", "4a", 0, 0, 0], ["Se", "4c", 0, 0.9355, 0.25], ["Se", "8f", 0, 0.3758, 0.549]], "relaxed_in": "r²SCAN", "starting_structure": "a calculated one from the Materials Project"}, "ground_state": {"method": "r²SCAN", "program": "dft", "energy_above_hull_meV_per_atom": 0, "magnetic_order": "none"}, "notes_on_the_results": {"notes": ["The zone's boundary is listed only where a wave doubles the cell. The softest mode there has 54% of its kinetic energy on Hf, 24% on Se and 19% on Tl, and moves the atoms mostly along c. Hf moves furthest.", "The spectrum has no gap wider than 6 cm⁻¹."]}, "run_times": {"this_property": ["r²SCAN single point (12 atoms, 192 k-points): 43 s on 4 vCPUs (Intel Xeon).", "r²SCAN single point, 54 runs: from 17 s (12 atoms, 192 k-points) to 96 s (24 atoms, 96 k-points) on 16 vCPUs, summing to 49 min.", "r²SCAN DFPT permittivity and Born charges with their ground state (12 atoms, 144 k-points, further k-points of its own for the field's response): 1.9 min on 16 vCPUs (AMD EPYC).", "phonopy, phonon spectrum and thermal properties from given force constants (12 atoms): 5 s on 4 vCPUs (Intel Xeon).", "phonopy, phonon density of states from given force constants (12 atoms): 2 s on 4 vCPUs (Intel Xeon).", "phonopy, phonon dispersion from given force constants (12 atoms): 1 s on 4 vCPUs (Intel Xeon).", "Together these used 14 vCPU-hours."]}}